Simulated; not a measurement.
{"formula": "Rh2Ge3Se3", "space_group": "R-3", "property": "point defect", "of": {"defect": "P on Se's site", "site": ["Se", "18f", 0.0242, 0.1866, 0.3338]}, "method": {"name": "HSE06 supercell at one k-point, with the atoms held where r²SCAN left them after a search in PBEsol, and corrected for its size", "program": "VASP 6.6.1, with our DFT code for the band gap and the permittivities, and pydefect 0.10.1 for the correction"}, "notes": ["This method can miss carriers that trap themselves on low-spin Co in its oxides, so it may miss one on Rh here, and a shallow level may in truth be deep.", "Only the nearest neighbours are listed, so longer bonds may be left out.", "A shallow level's depth isn't the hybrid's own, since the model takes its mass and permittivity from the study in r²SCAN."], "caution": "Some of these results are doubtful; see the notes after them.", "values": {"host_band_gap_eV": 0.97, "stable_charges": [0, -1], "transition_levels": [{"charges": "0/-1", "above_valence_band_eV": 0.0, "below_conduction_band_eV": 0.97, "kind": "shallow acceptor"}]}, "structure": {"cell": {"a": 12.125, "c": 14.93}, "sites": [["Rh", "6c", 0, 0, 0.2469], ["Rh", "18f", 0.0011, 0.4973, 0.2491], ["Ge", "18f", 0.0106, 0.174, 0.8391], ["Ge", "18f", 0.0587, 0.6036, 0.106], ["Se", "18f", 0.0242, 0.1866, 0.3338], ["Se", "18f", 0.0509, 0.597, 0.5966]], "relaxed_in": "r²SCAN", "starting_structure": "a calculated one from the Materials Project"}, "ground_state": {"method": "r²SCAN", "program": "our DFT code", "energy_above_hull_meV_per_atom": 0, "magnetic_order": "none"}, "notes_on_the_results": {"notes": ["Charges from +1 to −1 were calculated, in a supercell of 64 atoms whose images lie 12.1 Å apart. There, at one mean-value k-point, away from Γ, VASP relaxed nine defect structures with PBEsol, and then, with r²SCAN, the best at each charge that the defect held. A relaxation stops, often at its first step in the second functional, once it is predicted to gain under 4 meV more in the first or 8 meV in the second, and that gain is counted. One that runs out of steps may have up to 50 meV left. The size correction (after Kumagai and Oba) uses a static permittivity of 22. Of two sites it is on the one that is lowest at a charge of −1, by 0.01 eV in PBEsol. Its other charges were started only there, and on another site its levels may differ.", "VASP then ran HSE06 on two of the defect's structures and on the perfect cell, with the atoms held. Those are the states that were stable in r²SCAN or might become so, and the hybrid hasn't tested any other charge. The valence-band top is the perfect cell's highest level, moved by r²SCAN's step from its k-point to the true top, and the gap of 1.0 eV is HSE06's by our DFT code.", "As the Fermi level rises through the gap, the defect's charge goes from 0 to −1. (0/−1) is shallow: no deeper state of its hole was found, and a hydrogen-like model with a calculated band mass of 0.22 free-electron masses binds it by under 0.01 eV. No positive state was found to be stable in the gap.", "Counting from the valence-band top, the study from r²SCAN's energies, in the same gap, has (0/−1) shallow, under 0.01 eV from the valence-band top by a hydrogen-like model.", "At a charge of −1, it has 2 Rh at 2.40 to 2.46 Å and 2 Ge at 2.42 to 2.53 Å, where Se had 2 Rh at 2.50 to 2.55 Å and 2 Ge at 2.52 to 2.68 Å.", "In HSE06 some of the charge is in a band at a charge of 0, so that state is left out.", "These further numbers aren't settled. A state at a charge of 0 isn't counted, since some of the charge is in a band. If it is counted, then by HSE06's own states, at 0 and −1, (0/−1) lies 0.31 eV inside the valence band. The energy of so spread a hole depends on the cell. At its one k-point, the perfect crystal's highest filled level lies 0.62 eV below the valence-band top, and the hole gains up to 0.10 eV by exchange with itself.", "The remaining notes are on the crystal's structure and ground state.", "At its size, the gap in r²SCAN is typically 20 to 40% too narrow, by our tests, and can be under half the real one."], "on_the_method": {"known_error": "Only two deep acceptors' levels were checked, which were 0.06 and 0.13 eV deeper than measured."}}, "run_times": {"this_property": ["Our DFT code, r²SCAN single point (32 atoms, 3×3×3 k-mesh): 26 s on 4 vCPUs (AMD EPYC).", "Our DFT code, HSE06 single point with band energies (32 atoms, 32 k-points, bands at 1 k-point): 5.1 min on 32 vCPUs (AMD EPYC).", "Our DFT code, HSE06 single point (32 atoms, 32 k-points): 3.8 min on 32 vCPUs (AMD EPYC).", "Our DFT code, r²SCAN single point with band energies (32 atoms, 32 k-points, bands at 4 k-points): 14 s on 16 vCPUs (AMD EPYC).", "Our DFT code, r²SCAN DFPT Γ-point phonons, permittivity and Born charges with their ground state (32 atoms, 54 k-points, further k-points of its own for the field's response): 10 min on 16 vCPUs (AMD EPYC).", "pydefect, finite-size charge corrections, 9 runs: 2 to 3 s each on 4 vCPUs (AMD EPYC), summing to 19 s.", "Its runs, timed or not, include those on the perfect crystal, and the semilocal search for the defect's structures."]}}